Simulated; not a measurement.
{"formula": "C9H9ClO3", "space_group": "P2_1", "property": "Bader charges", "method": {"name": "r²SCAN+rVV10, with Bader's analysis of the density", "program": "our DFT code", "known_error": "In our tests on over 100 crystals, our DFT code's and VASP's mean charges of an element differed by 0.01 e in the median, and by about 0.3 e at most, in perchlorates, where our DFT code's match a calculation with all the electrons."}, "notes": ["Sites are numbered by element in the order of the structure's list, and are given only where an element's atoms differ by 0.05 e or more.", "A Bader charge is not an oxidation state: in a salt it's usually smaller, and in an alloy it also counts how the atoms share the space.", "Our own script averages the atoms' charges, and gives any maximum of the density on a bond between two like atoms of a non-metal or metalloid to those atoms.", "The remaining notes are on the crystal's structure and ground state.", "In a crystal of molecules, the gap in r²SCAN+rVV10 was typically 35 to 45% narrower than by G₀W₀ in our tests."], "values": {"mean_charges_e": {"C": 0.3, "H": 0.13, "O": -1.21, "Cl": -0.28}, "charges_of_unlike_sites_e": {"C1": 0.01, "C2": 0.49, "C3": 1.68, "C4": 0.53, "C5": 0.02, "C6": -0.02, "C7": 0.04, "C8": 0.02, "C9": -0.02, "H1": 0.66, "H2": 0.08, "H3": 0.09, "H4": 0.07, "H5": 0.05, "H6": 0.05, "H7": 0.09, "H8": 0.04, "H9": 0.04, "O1": -1.26, "O2": -1.23, "O3": -1.15}, "mean_basin_volumes_Å3": {"C": 9.2, "H": 5.8, "O": 16.1, "Cl": 31.0}}, "structure": {"cell": {"a": 6.169, "b": 6.873, "c": 10.479, "beta": 104.33}, "sites": [["C", "2a", 0.009, 0, 0.0097], ["C", "2a", 0.0218, 0.0444, 0.882], ["C", "2a", 0.0867, 0.4278, 0.4135], ["C", "2a", 0.179, 0.5878, 0.3418], ["C", "2a", 0.195, 0.0194, 0.114], ["C", "2a", 0.2249, 0.1007, 0.858], ["C", "2a", 0.3956, 0.0817, 0.09], ["C", "2a", 0.4128, 0.1204, 0.9631], ["C", "2a", 0.4216, 0.6256, 0.4129], ["H", "2a", 0.0682, 0.1526, 0.432], ["H", "2a", 0.0793, 0.7188, 0.3439], ["H", "2a", 0.1489, 0.452, 0.9739], ["H", "2a", 0.1836, 0.99, 0.2135], ["H", "2a", 0.242, 0.1325, 0.7598], ["H", "2a", 0.4369, 0.6557, 0.5168], ["H", "2a", 0.43, 0.667, 0.0551], ["H", "2a", 0.4826, 0.7514, 0.3683], ["H", "2a", 0.4763, 0.999, 0.5961], ["O", "2a", -0.0057, 0.461, 0.5026], ["O", "2a", 0.1242, 0.2525, 0.3771], ["O", "2a", 0.1766, 0.5335, 0.2112], ["Cl", "2a", 0.3705, 0.6066, 0.7781]], "relaxed_in": "r²SCAN+rVV10", "starting_structure": "a measured one from the Crystallography Open Database"}, "ground_state": {"method": "r²SCAN+rVV10", "program": "our DFT code", "energy_above_hull_meV_per_atom": 217, "magnetic_order": "none"}, "run_times": {"this_property": ["Our DFT code, r²SCAN+rVV10 single point with Bader charges (44 atoms, 90 k-points): 29 s on 16 vCPUs (Intel Xeon)."]}}